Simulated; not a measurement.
{"formula": "RaBiO3", "space_group": "C2/m", "property": "electric field gradients and quadrupole couplings", "method": {"name": "r²SCAN", "program": "dft", "known_error": "In our tests on 74 crystals, 83 quadrupole couplings of various elements lay typically 10% from the measured ones, and within 25% four times in five, though small ones can be far off."}, "notes": ["The gradients are for atoms at rest. Vzz is the tensor's principal value of largest size. A coupling is the size of eQVzz/h, for the isotope's tabulated quadrupole moment Q (Stone, IAEA, INDC(NDS)-0833, 2021, and for Bi arXiv:2503.19488). A site's number counts its element's sites in the structure's order. The gradients are calculated with harder PAW data than usual, which can change the gradients at elements other than Bi by about a tenth.", "Spin–orbit coupling is left out, which can move the gradients at and beside Bi. In our tests it moved some heavy elements' by next to nothing, and Bi's in Bi₂Se₃ by over half.", "The remaining notes are on the crystal's structure and ground state.", "Nearly all the compounds of Ra from which the hull is built are copies of like elements' compounds, so a missing competing phase is likelier than usual."], "caution": "The crystal's structure or ground state is in some doubt; see the notes after the results.", "values": {"sites": {"Ra": {"Vzz_1e21_V_per_m2": -4.36, "asymmetry": 0.68}, "Bi1": {"Vzz_1e21_V_per_m2": 0.49, "asymmetry": 0.8, "Vzz_axis": "along b", "isotope": "209Bi", "quadrupole_coupling_size_MHz": 4.96, "highest_NQR_line_MHz": 0.782}, "Bi2": {"Vzz_1e21_V_per_m2": -0.35, "asymmetry": 0.55, "Vzz_axis": "at 36° to its shortest bond (to O)", "isotope": "209Bi", "quadrupole_coupling_size_MHz": 3.56, "highest_NQR_line_MHz": 0.579}, "O1": {"Vzz_1e21_V_per_m2": 11.2, "asymmetry": 0.02, "isotope": "17O", "quadrupole_coupling_size_MHz": 6.93, "highest_NQR_line_MHz": 2.08}, "O2": {"Vzz_1e21_V_per_m2": 11.2, "asymmetry": 0.0, "isotope": "17O", "quadrupole_coupling_size_MHz": 6.94, "highest_NQR_line_MHz": 2.08}}}, "structure": {"cell": {"a": 10.784, "b": 6.224, "c": 6.249, "beta": 125.35}, "sites": [["Ra", "4i", 0.2497, 0, 0.7484], ["Bi", "2a", 0, 0, 0], ["Bi", "2d", 0, 0.5, 0.5], ["O", "4i", 0.2593, 0, 0.2203], ["O", "8j", 0.0203, 0.2585, 0.2801]], "relaxed_in": "r²SCAN", "starting_structure": "a guess, made by putting other elements into another crystal's structure, with its cell estimated from like compounds, by learned potentials and a fit to DFT's volumes"}, "ground_state": {"method": "r²SCAN", "program": "dft", "energy_above_hull_meV_per_atom": 0, "magnetic_order": "none"}, "notes_on_the_results": {"notes": ["By Löwdin's projections, Bi1's p orbital along the axis of Vzz holds 0.52 electrons, and the two across it 0.52 each on average; Bi2's p orbital along the axis of Vzz holds 0.57 electrons, and the two across it 0.57 each on average. These counts move charge from anions to cations, so they compare only between sites with like neighbours, and to about 0.03 electron. In our tests an imbalance of under 0.2 electron followed the gradient poorly.", "The remaining notes are on the crystal's structure and ground state.", "In r²SCAN, a gap as narrow as this crystal's is often half the real one, or less."]}, "run_times": {"this_property": ["r²SCAN single point with electric field gradients (10 atoms, 6×6×6 k-mesh, 800 eV cutoff): 55 s on 4 vCPUs (Intel Xeon).", "r²SCAN single point (10 atoms, 6×6×6 k-mesh): 38 s on 4 vCPUs (Intel Xeon).", "Together these used 6.2 vCPU-minutes."]}}